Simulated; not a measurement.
{"formula": "Rb4SmTm3Se8", "space_group": "R-3m", "property": "band gap", "method": {"name": "HSE06, without phonons or spin–orbit coupling", "program": "our DFT code", "known_error": "In our tests on six semiconductors with 4f electrons in the core, HSE06's gap was narrower than the measured one, mostly an edge of absorption, by 0.35 eV on average and by up to 0.6."}, "notes": ["Whether the gap is direct is left open, since the calculated cell is nearly 4 copies of a smaller one, whose bands it folds together.", "Real 4f levels can lie within the gap, and absorb light below it.", "The remaining notes are on the crystal's structure and ground state.", "Sm and Tm are calculated as trivalent, with their 4f electrons held in the core, so those moments and levels are left out. Their PAW files are pslibrary's, regenerated with an added f projector that was set by agreement with VASP.", "Sm's empty 4f level may really lie below the conduction band, and narrow the gap. Tm's empty 4f level may really lie below the conduction band, and narrow the gap."], "values": {"band_gap_eV": 2.71, "gap_type": null, "least_direct_gap_eV": null}, "structure": {"cell": {"a": 8.341, "c": 23.673}, "sites": [["Rb", "3a", 0, 0, 0], ["Rb", "9e", 0.5, 0, 0], ["Sm", "3b", 0, 0, 0.5], ["Tm", "9d", 0.5, 0, 0.5], ["Se", "6c", 0, 0, 0.2313], ["Se", "18h", 0.1629, 0.8371, 0.101]], "relaxed_in": "r²SCAN+rVV10", "starting_structure": "a calculated one from the Alexandria database"}, "ground_state": {"method": "r²SCAN+rVV10", "program": "our DFT code", "energy_above_hull_meV_per_atom": 4, "band_gap_eV": 2.24, "magnetic_order_without_4f_moments": "none"}, "run_times": {"this_property": ["Our DFT code, HSE06 single point with band energies (16 atoms, 25 k-points, bands at 2 k-points): 4.1 min on 16 vCPUs (Intel Xeon)."]}}